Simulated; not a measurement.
{"formula": "NiInCr4S8", "space_group": "F-43m", "property": "lattice thermal conductivity", "of": {"temperature_K": 300}, "method": {"name": "the phonons' Boltzmann equation with three-phonon, four-phonon and isotope scattering but none by spins, and wave-like tunnelling between branches, on forces from r²SCAN", "program": "The DFT code, phono3py 4.13 and FourPhonon 1.3, with our own scripts for the force constants", "known_error": "In our test of r²SCAN near 300 K on 44 crystals that are bonded in three dimensions, it lay typically 13% above single crystals' measured values and 50% above polycrystals', and one in ten was off by a factor of 2. None of those was a metal or a magnet, or held hydrogen."}, "notes": ["The conductivity is a mean over directions, for the perfect lattice as it is at 0 K, whether or not that survives to this temperature.", "The force constants were fitted to the forces in 28 randomly displaced supercells, with Born charges found by perturbation theory with PBEsol+U, on the crystal as relaxed in that, with a U of 2.8 eV on Cr and 6.2 eV on Ni.", "The strongest bonds set the cubic forces' share, which says little of a loosely held atom.", "The carriers' medians are weighted by the heat that each mode carries, and that of the free path needn't be the product of the other two. These medians follow whichever modes still carry the heat, so more scattering can raise them.", "Branches are counted from the lowest at each wavevector.", "The phonons' mesh has 729 wavevectors, and a listed mode's share of the heat is that of all its equivalent wavevectors together. The modes nearest Γ also stand for the longer waves that the mesh misses, so their shares, and those of the lowest frequencies, depend on the mesh.", "Tunnelling between branches is in the conductivity, and is left out of the shares of the heat and of the medians.", "The crystal is taken as perfectly ordered, and any mixing of its elements on one kind of site, as in a solid solution, would usually lower the conductivity, and greatly if their masses differ widely.", "An element's sites are numbered in the order in which the structure lists them.", "The heat capacity and the diffusivity too are the vibrations' alone.", "Wavevectors q are in the reciprocal axes of the conventional cell.", "The remaining notes are on the crystal's structure and ground state.", "r²SCAN's large moments can open a gap in a chalcogenide or pnictide of Fe, Co or Ni that is really a metal, as FeSe is, though a real gap may also be over twice as wide.", "r²SCAN can choose the wrong magnetic order, or give one to a crystal that really has none."], "caution": "The crystal's structure or ground state is in some doubt; see the notes after the results.", "structure": {"cell": {"a": 10.04}, "sites": [["Ni", "4a", 0, 0, 0], ["In", "4c", 0.25, 0.25, 0.25], ["Cr", "16e", 0.6307, 0.6307, 0.6307], ["S", "16e", 0.3898, 0.3898, 0.3898], ["S", "16e", 0.8694, 0.8694, 0.8694]], "relaxed_in": "r²SCAN", "starting_structure": "a calculated one, made by putting other elements into a structure from the Materials Project or the Crystallography Open Database and relaxing it with the learned potential PET-OMat"}, "values": {"conductivity_W_per_m_K": 11, "isotopically_pure_conductivity_W_per_m_K": 11, "conductivity_in_100_nm_grains_W_per_m_K": 5.5, "frequency_below_which_heat_is_carried_in_100_nm_grains_cm-1": {"50%": 74, "90%": 190}, "percent_of_heat_by_the_lowest_three_branches_in_100_nm_grains": 65, "lattice_thermal_diffusivity_mm2_per_s": 5.4, "isochoric_heat_capacity_MJ_per_m3_K": 2.02, "heat_carriers": {"median_free_path_nm": 110, "median_speed_km_per_s": 2.9, "median_lifetime_ps": 30, "percent_of_heat_capacity_that_carries_half_the_heat": 0.8}, "frequency_below_which_heat_is_carried_cm-1": {"50%": 53, "90%": 155}, "percent_of_heat_by_frequency_cm-1": {"0 to 20": 10, "20 to 40": 26, "40 to 60": 17, "60 to 80": 22, "80 to 100": 7, "100 to 120": 2, "120 to 140": 3, "140 to 160": 4, "160 to 180": 3, "180 to 200": 2, "over 200": 4}, "percent_of_heat_by_branch": {"1": 26, "2": 33, "3": 23, "4": 1, "5": 1, "6": 1, "7 to 42": 15}, "modes_that_carry_the_most_heat": [{"branch": 3, "at": "q = (1/9, 1/9, 1/9)", "equivalent_wavevectors": 8, "frequency_cm-1": 38, "speed_km_per_s": 5.8, "lifetime_ps": 71, "percent_of_heat": 7.3}, {"branch": 1, "at": "q = (1/9, 1/9, 1/9)", "equivalent_wavevectors": 8, "frequency_cm-1": 19, "speed_km_per_s": 2.9, "lifetime_ps": 190, "percent_of_heat": 4.8}, {"branch": 2, "at": "q = (1/9, 1/9, 1/9)", "equivalent_wavevectors": 8, "frequency_cm-1": 19, "speed_km_per_s": 2.9, "lifetime_ps": 190, "percent_of_heat": 4.8}, {"branch": 2, "at": "q = (2/9, 0, 0)", "equivalent_wavevectors": 6, "frequency_cm-1": 23, "speed_km_per_s": 3.1, "lifetime_ps": 180, "percent_of_heat": 3.6}, {"branch": 1, "at": "q = (2/9, 0, 0)", "equivalent_wavevectors": 6, "frequency_cm-1": 23, "speed_km_per_s": 3.1, "lifetime_ps": 180, "percent_of_heat": 3.6}, {"branch": 3, "at": "q = (1/3, 1/9, 1/9)", "equivalent_wavevectors": 24, "frequency_cm-1": 69, "speed_km_per_s": 5.1, "lifetime_ps": 21, "percent_of_heat": 3.5}, {"branch": 2, "at": "q = (1/3, 1/9, 1/9)", "equivalent_wavevectors": 24, "frequency_cm-1": 37, "speed_km_per_s": 2.9, "lifetime_ps": 66, "percent_of_heat": 3.4}, {"branch": 3, "at": "q = (2/9, 0, 0)", "equivalent_wavevectors": 6, "frequency_cm-1": 42, "speed_km_per_s": 5.5, "lifetime_ps": 49, "percent_of_heat": 3.2}], "heat_capacity_weighted_anharmonic_linewidth_percent_of_frequency": 0.72, "cubic_forces_at_classical_thermal_displacements_percent_of_harmonic": 17, "four_phonon_percent_of_heat_carrying_phonons_scattering": 7, "tunnelling_percent_of_conductivity": 2}, "ground_state": {"method": "r²SCAN", "program": "dft", "energy_above_hull_meV_per_atom": 0, "magnetic_order": "antiferromagnetic"}, "notes_on_the_results": {"notes": ["The forces are those of the antiferromagnetic state that was calculated, at 0 K. Its spins then have less symmetry than the crystal, so the fit averages the force constants over their domains, and misses the harmonic forces by 7.2%. Heat that the spins carry is left out, and so is their scattering of phonons. That scattering would lower the lattice's part, above all where the spins are disordered. In our test at 300 K, MnF₂, MnO and MnTe, and NiO and Fe₂O₃ with a U, came out at 0.7 to 1.4 times their measured conductivities, but Cr₂O₃ at 3.4 times.", "The conductivity would be 7% higher without four-phonon scattering, and unchanged in the relaxation-time approximation.", "Our own correction for the longest sound waves, which phono3py's mesh samples poorly, gives 14% of the conductivity.", "The grains' walls are taken to scatter every phonon. The conductivity in grains includes 0.20 W/(m K) of tunnelling, which was calculated again with the walls' scattering added to the modes' widths.", "By the fitted force constants, the lowest optical mode at Γ is 104 cm⁻¹, with 61% of its kinetic energy on In, 21% on S (12% on S1) and 16% on Cr; and the lowest mode of the waves that double the cell, at L, is 66 cm⁻¹, moving the atoms mostly across the wavevector, with 37% of its kinetic energy on S (21% on S1 and 16% on S2), 30% on In and 30% on Cr. A mode can be low because its atoms are heavy, so these shares needn't show which atom is held most loosely.", "A separate calculation of its harmonic spectrum, by frozen waves, found no imaginary mode at its own wavevectors.", "The remaining notes are on the crystal's structure and ground state.", "In its magnetic order, a distortion strains the crystal by up to 2.1% and shifts atoms by up to 0.08 Å, which is averaged out in the structure that is given."]}, "run_times": {"this_property": ["Drawing of randomly displaced supercells: 2 s on 4 vCPUs (AMD EPYC).", "r²SCAN single point, 32 runs (spin-polarised): from 55 s (84 atoms, 4 k-points) to 15 min (140 atoms, 12 k-points) on 16 vCPUs, summing to 2.0 h.", "PBEsol+U single point, 3 runs (28 atoms, spin-polarised): from 23 s (36 k-points) to 48 s (72 k-points) on 4 vCPUs (AMD EPYC), summing to 96 s.", "PBEsol+U single point (28 atoms, 128 k-points, spin-polarised): 28 s on 16 vCPUs (AMD EPYC).", "PBEsol+U search for the lowest filling of the orbitals (28 atoms, 4 k-points, spin-polarised, light settings): 62 s on 4 vCPUs (AMD EPYC).", "PBEsol+U relaxation (28 atoms, 36 k-points, spin-polarised, 6 steps): 27 s on 16 vCPUs (AMD EPYC).", "PBEsol+U single point with band energies, 3 runs (28 atoms, 72 k-points, spin-polarised): from 22 s (bands at 5 k-points) to 39 s (bands at 45 k-points) on 16 vCPUs (AMD EPYC), summing to 88 s.", "PBEsol+U DFPT permittivity and Born charges with their ground state (28 atoms, 54 k-points, 96-point k-mesh for the field's response in a reduced basis, spin-polarised): 9.8 min on 32 vCPUs (AMD EPYC).", "phono3py and FourPhonon, phonon Boltzmann transport with three-phonon scattering and randomly sampled four-phonon processes, after a fit of force constants to given forces (14 atoms, 729 three-phonon q-points): 98 s on 16 vCPUs (AMD EPYC).", "Together these used 39 vCPU-hours."]}}